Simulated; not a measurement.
{"formula": "Cs2NaFeF6", "space_group": "Fm-3m", "property": "magnetocrystalline anisotropy and orbital moments", "method": {"name": "r²SCAN with spin–orbit coupling, in the projected form, by second variation", "program": "dft", "known_error": "On insulators with first-row d³ or high-spin d⁵ ions in our tests, it missed the measured anisotropy by up to 0.35 meV per magnetic atom. On eight of those in the DFT code, second variation missed by up to 0.13 meV, which was half of that crystal's measured value, and gave the wrong sign for one with a tiny anisotropy. r²SCAN has no unique form for spins that can tilt. On 60 random magnets with small cells, in the DFT code but with older PAW data and coarser k-meshes, the spin–orbit part in its multicollinear form, which we trust less, differed from the projected form's by a median of 21%, and had the other sign for 6. In the projected form, second variation came within 10% of self-consistent runs for 56 of the 58 of those that had both."}, "notes": ["These values belong to the calculated collinear order, which may well not be the real one, and another order would have others.", "The anisotropy is for 0 K, and includes the dipolar energy. We haven't tested the orbital moments against measurements.", "The remaining notes are on the crystal's structure and ground state.", "The measured crystal that matches it was made under high pressure, and may be only metastable at normal pressure.", "In our tests on five chlorides and bromides, the gap in r²SCAN with a U was up to 1.5 eV too narrow. We have tested no fluoride, whose gap may be several eV too narrow.", "r²SCAN+U can choose the wrong magnetic order, or give one to a crystal that really has none."], "caution": "Some of these results are doubtful; see the notes after them.", "values": {"anisotropy_constant_MJ_per_m3": -0.026, "anisotropy_energy_meV_per_magnetic_atom": -0.027, "easy_plane_at_right_angles_to": "c", "direction_is_clear_of_the_known_error": false, "orbital_moments_μB": {"spins along c": {"Fe": 0.013}, "spins along a": {"Fe": 0.013}}}, "structure": {"cell": {"a": 8.721}, "sites": [["Cs", "8c", 0.25, 0.25, 0.25], ["Na", "4a", 0, 0, 0], ["Fe", "4b", 0.5, 0.5, 0.5], ["F", "24e", 0.275, 0, 0]], "relaxed_in": "r²SCAN+U (U = 2.5 eV on Fe)", "starting_structure": "a measured one from the Crystallography Open Database"}, "ground_state": {"method": "r²SCAN+U", "program": "dft", "energy_above_hull_meV_per_atom": 0, "magnetic_order": "antiferromagnetic"}, "notes_on_the_results": {"notes": ["In the calculated order, spins are opposed in 2/3 of the Fe–Fe pairs at 6.17 Å and in none at 8.72 Å. The real crystal's pattern can be another.", "Spin–orbit coupling is added to the collinear state by second variation. In r²SCAN the spin moments within atomic spheres are Fe ±4.04, F ±0.10 μB. This calculation leaves out the U, so its moments and gap differ from the ground state's. Without spin–orbit coupling, and on a rough k-mesh, the gap is about 2.9 eV.", "The spins come out lying in the plane at right angles to c. Along c they cost 0.0270 meV per magnetic atom more, so K = −0.0261 MJ/m³. K is less than semilocal functionals usually miss by in an insulator, so which direction is easier isn't settled. The order has less symmetry than the crystal, and this is for the domain whose spins are reversed by the shortest step along [011] and kept by that along [110].", "In meV per magnetic atom, the energy along a less that along c is made of −0.0004 from spin–orbit coupling in second variation and −0.0266 from the dipolar fields between the atoms (without a sample's shape). Half the change in each element's spin–orbit energy is Cs +0.0001, Na +0.0000, Fe −0.0005, F +0.0001. That splits what two elements cause together equally between them, and would add up to the first part if second order were exact.", "Orbital moments are means over a site's atoms, projected on orthogonalised (Löwdin) atomic orbitals, in second variation, and positive where parallel to the atom's spin.", "The dipolar part is summed over the spin density of the run without spin–orbit coupling. It leaves out each atom's field on itself, taking an atom to be all the points that lie nearest to it.", "In its projected form, r²SCAN sees the spin density only along the direction that is being tested, so a tilt of the spins away from that direction has no exchange field.", "The finest k-mesh has 256 points, with a smearing of 0.05 eV. The directions are compared by their free energies at that smearing. The PAW data and the cutoff, of 627 eV, are the defaults of the DFT code."]}, "run_times": {"this_property": ["r²SCAN single point (20 atoms, 32 k-points, spin-polarised): 18 s on 4 vCPUs (Intel Xeon).", "NumPy and SciPy, dipolar sum over the spin density: 15 s on 4 vCPUs (Intel Xeon).", "r²SCAN single point with force-theorem magnetic anisotropy, continued from the converged state, 2 runs (20 atoms, 32 k-points, spin-polarised): 88 s and 3.2 min (256-point k-mesh for the non-self-consistent bands) on 4 vCPUs (Intel Xeon).", "Together these used 21 vCPU-minutes."]}}